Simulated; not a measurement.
{"formula": "C2H2AgN3", "space_group": "P-1", "property": "Bader charges", "method": {"name": "r²SCAN+rVV10, with Bader's analysis of the density", "program": "our DFT code", "known_error": "In our tests on over 100 crystals, our DFT code's and VASP's mean charges of an element differed by 0.01 e in the median, and by about 0.3 e at most, in perchlorates, where our DFT code's match a calculation with all the electrons."}, "notes": ["Sites are numbered by element in the order of the structure's list, and are given only where an element's atoms differ by 0.05 e or more.", "A Bader charge is not an oxidation state: in a salt it's usually smaller, and in an alloy it also counts how the atoms share the space.", "Our own script averages the atoms' charges, and gives any maximum of the density on a bond between two like atoms of a non-metal or metalloid to those atoms.", "The remaining notes are on the crystal's structure and ground state.", "The gap in r²SCAN+rVV10 is typically 20 to 30% too narrow, by our tests."], "caution": "The crystal's structure or ground state is in some doubt; see the notes after the results.", "structure": {"cell": {"a": 7.708, "b": 8.64, "c": 11.425, "alpha": 80, "beta": 78.46, "gamma": 86.79}, "sites": [["Ag", "2i", 0.0853, 0.1594, 0.461], ["Ag", "2i", 0.1913, 0.6112, 0.7522], ["Ag", "2i", 0.3615, 0.925, 0.9597], ["Ag", "2i", 0.407, 0.3163, 0.2646], ["C", "2i", 0.046, 0.1317, 0.0972], ["C", "2i", 0.179, 0.6044, 0.3774], ["C", "2i", 0.1985, 0.011, 0.2189], ["C", "2i", 0.259, 0.1004, 0.7046], ["C", "2i", 0.2643, 0.457, 0.0136], ["C", "2i", 0.3029, 0.4621, 0.5069], ["C", "2i", 0.3466, 0.9319, 0.5922], ["C", "2i", 0.4153, 0.3339, 0.8831], ["N", "2i", 0.0007, 0.1944, 0.1971], ["N", "2i", 0.1003, 0.116, 0.2761], ["N", "2i", 0.1314, 0.665, 0.4783], ["N", "2i", 0.1689, 0.0152, 0.1063], ["N", "2i", 0.2126, 0.5719, 0.5627], ["N", "2i", 0.2473, 0.0644, 0.5965], ["N", "2i", 0.2875, 0.4773, 0.3902], ["N", "2i", 0.2872, 0.446, 0.8952], ["N", "2i", 0.361, 0.999, 0.763], ["N", "2i", 0.3691, 0.359, 0.0713], ["N", "2i", 0.4181, 0.8893, 0.6894], ["N", "2i", 0.4673, 0.2788, 0.9863], ["H", "2i", -0.0098, 0.1698, 0.0171], ["H", "2i", 0.1346, 0.652, 0.2943], ["H", "2i", 0.193, 0.2005, 0.7408], ["H", "2i", 0.1699, 0.5364, 0.0572], ["H", "2i", 0.2932, 0.933, 0.2588], ["H", "2i", 0.3665, 0.8668, 0.5179], ["H", "2i", 0.3813, 0.3709, 0.5504], ["H", "2i", 0.4706, 0.2936, 0.7989]], "relaxed_in": "r²SCAN+rVV10", "starting_structure": "a measured one from the Crystallography Open Database"}, "values": {"mean_charges_e": {"Ag": 0.59, "C": 1.07, "N": -0.97, "H": 0.09}, "charges_of_unlike_sites_e": {"N1": -0.79, "N2": -0.8, "N3": -0.8, "N4": -1.3, "N5": -0.82, "N6": -1.29, "N7": -1.3, "N8": -1.3, "N9": -0.8, "N10": -0.79, "N11": -0.81, "N12": -0.81}, "mean_basin_volumes_Å3": {"Ag": 22.2, "C": 8.1, "N": 12.6, "H": 7.1}}, "ground_state": {"method": "r²SCAN+rVV10", "program": "our DFT code", "energy_above_hull_meV_per_atom": 272, "magnetic_order": "none"}, "notes_on_the_results": {"notes": ["The remaining notes are on the crystal's structure and ground state.", "Its volume ends 6% smaller than in the measured structure from which it began.", "The crystal's strongest bonds, judged by their lengths, formed layers before its relaxation, and now form a three-dimensional network."]}, "run_times": {"this_property": ["Our DFT code, r²SCAN+rVV10 single point with Bader charges (64 atoms, 60 k-points): 60 s on 16 vCPUs (AMD EPYC)."]}}